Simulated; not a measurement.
{"formula": "Sr3AlHO4", "space_group": "I4/mcm", "property": "Seebeck coefficient against doping and temperature", "of": {"carriers": "holes"}, "method": {"name": "Boltzmann equation at a constant relaxation time, on r²SCAN's bands with spin–orbit coupling", "program": "The DFT code and BoltzTraP2 26.3.1", "known_error": "In our only tests with gaps over 1 eV in r²SCAN, on three oxides and TiCoSb, whose gaps reach 2.2 eV, it fell short of all 14 measured coefficients, typically by a third."}, "notes": ["BoltzTraP2 interpolated the bands from 161 k-points that symmetry leaves distinct, and misses further points near the edges by about 2 meV.", "Each mass is that of one parabolic band with as many holes and the same conductivity or Seebeck coefficient.", "The values without an axis are for grains of all orientations side by side.", "While one sign of carrier conducts, the coefficient depends on how the relaxation time changes with energy, and not on its length. The second set of values has scattering in proportion to the density of states, which in doped crystals missed measurements by more, nearly always falling short, and sometimes had the wrong sign.", "Doping only moves the Fermi level in the static crystal's bands, which is crude at 10²¹ per cm³. Phonon drag and polarons are left out, and whether the crystal can be so doped or so heated isn't calculated.", "The remaining notes are on the crystal's structure and ground state.", "The gap in r²SCAN is typically 20 to 30% too narrow, by our tests."], "caution": "Some of these results are doubtful; see the notes after them.", "values": {"net_doping_per_cm3": [1e+18, 1e+19, 1e+20, 1e+21], "seebeck_coefficient_microvolt_per_K": {"300 K": [703, 505, 310, 134], "600 K": [781, 583, 385, 191], "900 K": [816, 617, 419, 221]}, "seebeck_coefficient_with_scattering_by_density_of_states_microvolt_per_K": {"300 K": [640, 442, 249, 90], "600 K": [734, 536, 339, 153], "900 K": [781, 583, 385, 192]}, "seebeck_coefficient_by_axis_microvolt_per_K": {"a": {"300 K": [707, 509, 314, 138], "600 K": [790, 591, 394, 200], "900 K": [824, 626, 428, 230]}, "c": {"300 K": [697, 499, 303, 125], "600 K": [766, 567, 369, 173], "900 K": [797, 599, 400, 202]}}, "conductivity_over_relaxation_time_1e18_per_ohm_m_s": {"300 K": [0.012, 0.12, 1.2, 11], "600 K": [0.01, 0.1, 1.0, 9.6], "900 K": [0.0085, 0.085, 0.85, 8.0]}, "conductivity_over_relaxation_time_by_axis_1e18_per_ohm_m_s": {"a": {"300 K": [0.011, 0.11, 1.1, 11], "600 K": [0.01, 0.1, 0.99, 9.6], "900 K": [0.0087, 0.087, 0.87, 8.3]}, "c": {"300 K": [0.013, 0.13, 1.3, 12], "600 K": [0.011, 0.11, 1.0, 9.5], "900 K": [0.0081, 0.081, 0.8, 7.4]}}, "fermi_level_below_the_valence_band_top_eV": {"300 K": [-0.15, -0.09, -0.02, 0.06], "600 K": [-0.35, -0.23, -0.11, 0.02], "900 K": [-0.58, -0.4, -0.22, -0.03]}, "conductivity_mass_in_electron_masses": {"300 K": [2.4, 2.4, 2.4, 2.5], "600 K": [2.8, 2.8, 2.8, 2.9], "900 K": [3.3, 3.3, 3.3, 3.5]}, "seebeck_mass_in_electron_masses": {"300 K": [5.1, 5.1, 5.1, 5.2], "600 K": [4.6, 4.6, 4.6, 4.4], "900 K": [4.0, 4.0, 4.0, 3.8]}, "highest_power_factor_over_relaxation_time_1e10_W_per_m_K2_s": {"300 K": 20, "600 K": 35, "900 K": 39}, "doping_at_that_power_factor_per_cm3": {"300 K": 9e+20, "600 K": 1e+21, "900 K": 1e+21}, "seebeck_coefficient_at_that_power_factor_microvolt_per_K": {"300 K": 144, "600 K": 191, "900 K": 221}, "gap_of_these_bands_eV": 5.2}, "structure": {"cell": {"a": 6.735, "c": 11.178}, "sites": [["Sr", "4a", 0, 0, 0.25], ["Sr", "8h", 0.1681, 0.6681, 0], ["Al", "4b", 0, 0.5, 0.25], ["O", "16l", 0.1428, 0.6428, 0.3518], ["H", "4c", 0, 0, 0]], "relaxed_in": "r²SCAN", "starting_structure": "a calculated one from the Open Quantum Materials Database"}, "ground_state": {"method": "r²SCAN", "program": "dft", "energy_above_hull_meV_per_atom": 0, "magnetic_order": "none"}, "notes_on_the_results": {"notes": ["The bands have a gap of 5.20 eV, against a gap of 5.20 eV without spin–orbit coupling.", "Within 0.3 eV of their top, the valence bands have maxima at the zone-boundary point k = (0.5, 0.5, 0) (2 valleys), at Γ (one valley, 0.06 eV lower), at the zone-boundary point k = (0, 0, 1) (one valley, 0.09 eV lower) and at a point near k = (0, 0, 0.36) (2 valleys, 0.29 eV lower). Here k is in the reciprocal axes of the conventional cell. Valleys with a barrier of under 15 meV between them count as one.", "The highest power factor is sought among the dopings of 10¹⁷ to 10²¹ per cm³ that give the coefficient the carriers' own sign, and leave the Fermi level within 0.5 eV of the gap. At 600 and 900 K it is still rising at one of those limits."]}, "run_times": {"this_property": ["r²SCAN+SOC single point with band energies, 3 runs (18 atoms, 32 k-points): from 16 s (bands at 22 k-points) to 36 s (bands at 107 k-points) on 16 vCPUs (AMD EPYC), summing to 74 s.", "BoltzTraP2, band interpolation and Boltzmann transport (18 atoms, 17 bands, 161 irreducible k-points): 11 s on 4 vCPUs (AMD EPYC).", "BoltzTraP2, band interpolation and search for valleys (18 atoms, 17 bands, 161 irreducible k-points): 4 s on 4 vCPUs (AMD EPYC).", "Together these used 21 vCPU-minutes."]}}